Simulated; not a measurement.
{"formula": "CaNiSi4O10", "space_group": "P2", "property": "effective masses", "method": {"name": "r²SCAN+U without spin–orbit coupling or phonons, as the bare bands' conductivity masses, averaged over each edge's carriers at 300 K", "program": "The DFT code and BoltzTraP2 26.3.1"}, "notes": ["A carrier's mass is the harmonic mean over directions.", "The distance to the next band is the least at one k-point, among the states within 0.1 eV of the edge.", "A density-of-states mass is that of one band with both spins which would hold as many carriers.", "The moments are held in their order, which a real crystal may have lost at 300 K. Another order, even of nearly the same energy, can halve or double a heavy mass.", "Values are capped at 50 mₑ. A heavier mass is only rough, and the interpolation's noise can make it far too light.", "These masses can depend strongly on the U, and with the same U two codes differed by a quarter in one of our tests. Real carriers in such a crystal may hop as small polarons, which are left out.", "Coordinates of k are in the reciprocal axes of the conventional cell.", "The remaining notes are on the crystal's structure and ground state.", "In our tests on oxides of divalent Mn or Ni, the gap in r²SCAN with a U was mostly too narrow, by up to 1.8 eV.", "r²SCAN+U can choose the wrong magnetic order, or give one to a crystal that really has none.", "With a U, an order of the d orbitals can distort a crystal far more than it really does."], "caution": "Some of these results are doubtful; see the notes after them.", "values": {"electron_mass_mₑ": "over 50", "electron_masses_by_direction_mₑ": {"along a": "over 50", "along c": "over 50", "along b": "over 50"}, "electron_density_of_states_mass_mₑ": 16, "effective_density_of_conduction_states_at_300_K_per_cm3": 1.5e+21, "conduction_bottom_at": "zone-boundary point k = (0.5, 0.5, −0.5)", "distance_to_the_next_conduction_band_of_its_spin_eV": 0.0, "distance_to_the_conduction_bottom_of_the_other_spin_eV": 1.48, "hole_mass_mₑ": 13, "hole_masses_by_direction_mₑ": {"at 5° from a": 7.8, "at 5° from the normal to the ab plane": 9.6, "along b": "over 50"}, "hole_density_of_states_mass_mₑ": 7.3, "effective_density_of_valence_states_at_300_K_per_cm3": 5e+20, "valence_top_at": "zone-boundary point k = (0, 0.5, 0)", "distance_to_the_next_valence_band_of_its_spin_eV": 0.0, "distance_to_the_valence_top_of_the_other_spin_eV": 0.59}, "structure": {"cell": {"a": 7.341, "b": 15.121, "c": 7.352, "beta": 90.2}, "sites": [["Ca", "1a", 0, 0, 0], ["Ca", "1a", 0, 0.4984, 0], ["Ca", "1d", 0.5, 0.0021, 0.5], ["Ca", "1d", 0.5, 0.5027, 0.5], ["Ni", "1b", 0, 0.0783, 0.5], ["Ni", "1b", 0, 0.5798, 0.5], ["Ni", "1c", 0.5, 0.4232, 0], ["Ni", "1c", 0.5, 0.9227, 0], ["Si", "2e", 0.1743, 0.3509, 0.7442], ["Si", "2e", 0.175, 0.8546, 0.2513], ["Si", "2e", 0.247, 0.8534, 0.6744], ["Si", "2e", 0.25, 0.1451, 0.8242], ["Si", "2e", 0.2508, 0.3566, 0.3243], ["Si", "2e", 0.2528, 0.648, 0.1748], ["Si", "2e", 0.3256, 0.1507, 0.2448], ["Si", "2e", 0.3258, 0.6476, 0.7513], ["O", "2e", 0.0433, 0.3747, 0.2534], ["O", "2e", 0.0445, 0.8737, 0.7531], ["O", "2e", 0.101, 0.583, 0.2505], ["O", "2e", 0.1072, 0.0759, 0.7458], ["O", "2e", 0.2016, 0.2465, 0.7775], ["O", "2e", 0.2123, 0.7518, 0.2068], ["O", "2e", 0.2407, 0.1294, 0.0446], ["O", "2e", 0.2434, 0.5818, 0.6033], ["O", "2e", 0.2454, 0.0892, 0.401], ["O", "2e", 0.2488, 0.876, 0.4564], ["O", "2e", 0.2532, 0.9218, 0.105], ["O", "2e", 0.2552, 0.4124, 0.9007], ["O", "2e", 0.2557, 0.3745, 0.5442], ["O", "2e", 0.2558, 0.6264, 0.9564], ["O", "2e", 0.288, 0.75, 0.7059], ["O", "2e", 0.3028, 0.255, 0.2824], ["O", "2e", 0.3938, 0.4255, 0.2464], ["O", "2e", 0.4004, 0.9169, 0.7546], ["O", "2e", 0.4552, 0.6277, 0.2573], ["O", "2e", 0.4576, 0.1249, 0.7573]], "relaxed_in": "r²SCAN+U (U = 2.4 eV on Ni)", "starting_structure": "a calculated one from the Alexandria database"}, "ground_state": {"method": "r²SCAN+U", "program": "dft", "energy_above_hull_meV_per_atom": 59, "magnetic_order": "ferromagnetic", "kind_of_order_is_decided_in_this_method": false}, "notes_on_the_results": {"notes": ["Electrons, whose edge lies at the zone-boundary point k = (0.5, 0.5, −0.5): 120 mₑ along a, 230 along c and over 100000 along b, with a harmonic mean of 230. Their density-of-states mass, that of one band with both spins which would hold as many carriers as all their valleys do, is 15.6 mₑ. At the edge's own wavevector, the next band of its spin lies 0.01 eV higher. Among the states within 0.1 eV of the edge, that vertical distance falls to zero. The other spin's edge lies about 1.48 eV higher.", "Holes, whose edge lies at the zone-boundary point k = (0, 0.5, 0): 7.78 mₑ at 5° from a, 9.55 at 5° from the normal to the ab plane and 1700 along b, with a harmonic mean of 12.8. Their density-of-states mass, that of one band with both spins which would hold as many carriers as all their valleys do, is 7.34 mₑ. At the edge's own wavevector, the next band of its spin lies 0.01 eV lower. Among the states within 0.1 eV of the edge, that vertical distance falls to zero. The other spin's edge lies about 0.59 eV lower.", "HSE06 puts the conduction bottom at Γ, so the electrons' masses may differ from these.", "The remaining notes are on the crystal's structure and ground state.", "The crystal's structure is within 0.1 Å of space group P2_12_12.", "The crystal's relaxation began in space group P4/ncc with 64 atoms in the primitive cell, and didn't keep that symmetry.", "The magnetic order is undecided, since the lowest states are too close to rank with confidence."], "on_the_method": {"known_error": "We have no test on magnets or on bands as narrow as its electrons' and holes', whose masses depend strongly on the functional and the U, and whose real carriers often hop as small polarons."}}, "run_times": {"this_property": ["r²SCAN+U single point with band energies, 7 runs (64 atoms, 48 k-points, spin-polarised): from 2.3 min (bands at 28 k-points) to 19 min (bands at 160 k-points) on 16 vCPUs (Intel Xeon), summing to 71 min.", "BoltzTraP2, band interpolation and Boltzmann transport (64 atoms, 8 bands, 95 irreducible k-points): 2 s on 4 vCPUs (Intel Xeon).", "Together these used 19 vCPU-hours."]}}